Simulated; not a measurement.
{"formula": "V2CoNi", "space_group": "P4/mmm", "property": "relaxed structure and formation energy", "method": {"name": "r²SCAN", "program": "dft", "known_error": "On magnetic metals in our tests, it missed measured formation enthalpies by 0.08 eV per atom and volumes by 2% on average. Its competing phases and elements may have used any of our builds. Put on one zero, their energies agreed within 0.13 meV per atom in nine of ten, but about one magnetic run in fifty ended in another state."}, "notes": ["A learned potential took the relaxation's first steps, and DFT finished it. No distortion of lower symmetry was looked for, except any that an order of spins or orbitals brings, so the crystal may be unstable against one.", "The hull is built from a list of measured and predicted phases of these elements, in the same method. Most of those were relaxed by a learned potential and then loosely by DFT, which in a few left the potential's cell as it was.", "In our tests the cohesive energies of 22 transition metals missed by 0.4 eV per atom on average, and a compound carries its elements' errors in proportion.", "The states at the Fermi level are averaged over about 0.1 eV.", "The formation energy is relative to bcc V, ferromagnetic fcc Co (lower in r²SCAN than its usual form) and ferromagnetic fcc Ni.", "Our list of phases has no other structure of this formula, so none was compared.", "r²SCAN puts the magnetic metals Cr, Fe and Co too low in energy beside many of their compounds, so one that has been made can seem unstable, most of all where that element is among its competing phases. In our tests, the formation energies of CoSb, Co₂P, Zr₂Co, HfCo₂, FeGe, FeSi and Cr₃Si lay about 0.1 to 0.2 eV per atom above measured ones, but those of Pt's alloys with Cr or Fe (CrPt₃, FePt, FePt₃ and Fe₃Pt) lay about as far below.", "r²SCAN can give a metal moments that are too large, or that the real one lacks, and can choose the wrong order."], "values": {"formation_energy_eV_per_atom": -0.12, "energy_above_hull_meV_per_atom": 63, "cohesive_energy_eV_per_atom": 4.8, "band_gap_eV": 0.0, "states_at_fermi_level_per_eV_per_atom": 0.86, "unenhanced_sommerfeld_coefficient_mJ_per_K2_per_mol_of_atoms": 2.03, "density_g_per_cm3": 7.86, "volume_Å3_per_atom": 11.6, "magnetic_order": "antiferromagnetic", "kind_of_order_is_decided_in_this_method": true, "net_moment_μB_per_formula_unit": 0.0, "dimensions_of_bonding": 3, "is_polar": false, "nearest_neighbours_Å": {"V–Co": 2.54, "V–Ni": 2.54}, "neighbours": {"V": "4 Co at 2.54 Å, 4 Ni at 2.54 Å and 4 V at 2.55 Å [cuboctahedron]", "Co": "8 V at 2.54 Å and 4 Ni at 2.55 Å [cuboctahedron]", "Ni": "8 V at 2.54 Å and 4 Co at 2.55 Å [cuboctahedron]"}, "shortest_distances_of_other_pairs_Å": {"Co–Co": 3.58, "Ni–Ni": 3.58}, "lowest_mixture_of_other_formulas": [{"formula": "VCo", "space_group": "Pm-3m", "share_of_atoms": 0.375, "formation_energy_eV_per_atom": -0.155, "structure_is_from": "the Materials Project"}, {"formula": "VNi2", "space_group": "Immm", "share_of_atoms": 0.375, "formation_energy_eV_per_atom": -0.226, "structure_is_from": "the Materials Project"}, {"formula": "V3Co", "space_group": "Pm-3n", "share_of_atoms": 0.25, "formation_energy_eV_per_atom": -0.16, "structure_is_from": "the Materials Project"}], "energy_above_that_mixture_meV_per_atom": 63}, "structure": {"cell": {"a": 3.6, "c": 3.58}, "sites": [["V", "2e", 0, 0.5, 0.5], ["Co", "1a", 0, 0, 0], ["Ni", "1c", 0.5, 0.5, 0]], "relaxed_in": "r²SCAN", "before_relaxation": {"source": "a calculated one from the Alexandria database", "space_group": "P4/mmm", "cell": {"a": 3.598, "c": 3.646}, "sites": [["V", "2e", 0, 0.5, 0.5], ["Co", "1a", 0, 0, 0], ["Ni", "1c", 0.5, 0.5, 0]]}}, "run_times": {"relaxation_and_ground_state": ["The learned potential PET-OMat, first guess at the structure, which DFT may not use (4 atoms): 9 s on 4 vCPUs (AMD EPYC).", "r²SCAN single point, 14 runs: from 4 s (4 atoms, 720 k-points, light settings) to 29 s (8 atoms, 350 k-points, spin-polarised, light settings) on 4 vCPUs (AMD EPYC), summing to 3.0 min.", "r²SCAN single point (8 atoms, 2,352 k-points, spin-polarised): 23 s on 16 vCPUs (AMD EPYC).", "r²SCAN relaxation, 4 runs (4 atoms, spin-polarised): from 18 s (810 k-points, 5 steps) to 22 s (864 k-points, 6 steps) on 4 vCPUs (AMD EPYC), summing to 78 s.", "r²SCAN relaxation, 3 runs: from 10 s (4 atoms, 4,394 k-points, 6 steps) to 13 s (4 atoms, 4,704 k-points, 5 steps) on 16 vCPUs (AMD EPYC), summing to 35 s.", "r²SCAN single point with band energies (8 atoms, 2,352 k-points, bands at 234 k-points, spin-polarised): 28 s on 16 vCPUs (AMD EPYC).", "Together these used 41 vCPU-minutes."]}}